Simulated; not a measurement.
{"formula": "RbCoBr3", "space_group": "P6_3/mmc", "property": "relaxed structure and formation energy", "method": {"name": "r²SCAN+U+rVV10 (U = 2.3 eV on Co)", "program": "dft", "known_error": "On oxides and halides with a U in our tests, it missed measured formation enthalpies by 0.03 eV per atom and volumes by 2% on average. Its competing phases and elements may have used any of our builds. Put on one zero, their energies agreed within 0.13 meV per atom in nine of ten, but about one magnetic run in fifty ended in another state."}, "notes": ["A learned potential took the relaxation's first steps, and DFT finished it. No distortion of lower symmetry was looked for, except any that an order of spins or orbitals brings, so the crystal may be unstable against one.", "The hull is built from a list of measured and predicted phases of these elements, in the same method. Most of those were relaxed by a learned potential and then loosely by DFT, which in a few left the potential's cell as it was.", "The energies of the metals with a U, and of O₂, F₂ and Cl₂, each have a shift that is fitted to measured formation enthalpies.", "The formation energy is relative to bcc Rb, Co's fitted energy and solid Br₂.", "The relaxed crystal is itself among the listed phases, one from the Materials Project.", "Its gap is called direct or indirect in the zone of the magnetic cell, which is twice as large as the crystal's primitive cell and folds its bands.", "In our tests on five chlorides and bromides, the gap in r²SCAN with a U was up to 1.5 eV too narrow.", "r²SCAN+U+rVV10 can choose the wrong magnetic order, or give one to a crystal that really has none."], "caution": "Some of these results are doubtful; see the notes after them.", "structure": {"cell": {"a": 7.347, "c": 6.195}, "sites": [["Rb", "2c", "1/3", "2/3", 0.25], ["Co", "2a", 0, 0, 0], ["Br", "6h", 0.836, 0.672, 0.25]], "relaxed_in": "r²SCAN+U+rVV10 (U = 2.3 eV on Co)", "before_relaxation": {"source": "a calculated one from the Materials Project", "space_group": "P6_3/mmc", "cell": {"a": 7.429, "c": 6.245}, "sites": [["Rb", "2c", "1/3", "2/3", 0.25], ["Co", "2a", 0, 0, 0], ["Br", "6h", 0.8391, 0.6782, 0.25]]}}, "values": {"formation_energy_eV_per_atom": -1.222, "energy_above_hull_meV_per_atom": 4, "band_gap_eV": 2.58, "gap_is_direct": true, "least_direct_gap_eV": 2.58, "density_g_per_cm3": 4.41, "volume_Å3_per_atom": 28.96, "magnetic_order": "antiferromagnetic", "kind_of_order_is_decided_in_this_method": true, "net_moment_μB_per_formula_unit": 0.0, "dimensions_of_bonding": 3, "is_polar": false, "nearest_neighbours_Å": {"Co–Br": 2.6, "Rb–Br": 3.67}, "neighbours": {"Rb": "12 Br (6 at 3.67 and 6 at 3.77 Å) [RbBr₁₂ anticuboctahedron]", "Co": "6 Br at 2.60 Å [CoBr₆ octahedron]", "Br": "2 Co at 2.60 Å (73° apart) and 4 Rb (2 at 3.67 and 2 at 3.77 Å)"}, "shortest_distances_of_other_pairs_Å": {"Co–Co": 3.1}, "lowest_mixture_of_other_formulas": [{"formula": "Rb2CoBr4", "space_group": "P2_1/m", "share_of_atoms": 0.7, "formation_energy_eV_per_atom": -1.459, "structure_is_by_analogy": true}, {"formula": "CoBr2", "space_group": "P-3m1", "share_of_atoms": 0.3, "formation_energy_eV_per_atom": -0.68}], "energy_above_that_mixture_meV_per_atom": 4}, "notes_on_the_results": {"notes": ["Through its 6 Br, Co shares faces with 2 Co. That count leaves out Rb.", "Another structure of this formula, one from the Materials Project in space group P6_3cm, is level with the crystal, and has nearly the same volume.", "Occupations of the d shells' natural orbitals, out of 1 for each spin, with U = 2.3 eV on Co: Co, majority 1.00 × 5 and minority 1.00 × 2, 0.15 × 2, 0.04.", "The electrons with a U may settle in several states, and this is the lowest that a search found in this cell."]}, "run_times": {"relaxation_and_ground_state": ["r²SCAN+U+rVV10 single point, 12 runs: from 9 s (10 atoms, 36 k-points, light settings) to 32 s (20 atoms, 12 k-points, spin-polarised, light settings) on 4 vCPUs (Intel Xeon), summing to 3.8 min.", "r²SCAN+U+rVV10 single point, 4 runs (20 atoms, spin-polarised): from 11 s (32 k-points, light settings) to 46 s (108 k-points) on 16 vCPUs (Intel Xeon), summing to 89 s.", "r²SCAN+U+rVV10 search for the lowest filling of the orbitals, 2 runs (spin-polarised, light settings): 38 s (20 atoms, 4 k-points) and 2.0 min (10 atoms, 12 k-points) on 4 vCPUs (Intel Xeon).", "r²SCAN+U+rVV10 relaxation (10 atoms, 36 k-points, spin-polarised, 6 steps): 33 s on 4 vCPUs (Intel Xeon).", "r²SCAN+U+rVV10 relaxation (20 atoms, 108 k-points, spin-polarised, 4 steps): 51 s on 16 vCPUs (Intel Xeon).", "r²SCAN+U+rVV10 single point with band energies, 2 runs (20 atoms, 108 k-points, spin-polarised): 33 s (bands at 15 k-points) and 55 s (bands at 48 k-points) on 16 vCPUs (Intel Xeon).", "Together these used 88 vCPU-minutes."]}}